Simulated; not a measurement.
{"formula": "BaNd2ZnS5", "space_group": "I4/mcm", "property": "band gap under pressure", "method": {"name": "r²SCAN, from cells of slightly less and more volume with the shape and atoms relaxed, at 0 K", "program": "our DFT code", "known_error": "In our tests of r²SCAN on nine mostly stiff crystals without moments, the gap's dE/d ln V was on average 1.0 eV from the measured one and its dE/dP 7 meV per GPa, though a soft crystal's error per GPa can be many times that; none of those tests used our PAW files with 4f in the core."}, "notes": ["With 4f held in the core, the band edges are those of the other electrons, and the real crystal may have a 4f level between them.", "The remaining notes are on the crystal's structure and ground state.", "Nd is calculated as trivalent, with its 4f electrons held in the core, so their moment and levels are left out. Its PAW file is pslibrary's, regenerated with an added f projector that was set by agreement with VASP.", "The gap in r²SCAN is typically 20 to 30% too narrow, by our tests."], "values": {"gap_slope_with_pressure_meV_per_GPa": -27.9, "gap_slope_with_log_volume_eV": 1.87, "least_direct_gap_slope_with_log_volume_eV": 1.87, "hydrostatic_bulk_modulus_GPa": 67.1}, "structure": {"cell": {"a": 7.895, "c": 13.629}, "sites": [["Ba", "4a", 0, 0, 0.25], ["Nd", "8h", 0.1621, 0.6621, 0], ["Zn", "4b", 0, 0.5, 0.25], ["S", "4c", 0, 0, 0], ["S", "16l", 0.1488, 0.6488, 0.3655]], "relaxed_in": "r²SCAN", "starting_structure": "a measured one from the Crystallography Open Database"}, "ground_state": {"method": "r²SCAN", "program": "our DFT code", "energy_above_hull_meV_per_atom": 14, "band_gap_eV": 1.55, "magnetic_order_without_4f_moments": "none"}, "notes_on_the_results": {"notes": ["With 2% less and more volume (steps of 0.02 in ln V), and the shape and atoms relaxed, the pressure changes by +1.40 and −1.29 GPa, which is a bulk modulus of 67.1 GPa. Each 1% of volume changes a by 0.35% and c by 0.30%.", "The r²SCAN gap changes by −39 meV when squeezed and by +36 meV when stretched, so dE/d ln V is 1.87 eV and dE/dP is −27.9 meV per GPa.", "The gap stays direct, so the least direct gap has nearly the same slope."]}, "run_times": {"this_property": ["Our DFT code, r²SCAN relaxation in a fixed cell, 5 runs (18 atoms, 5×5×5 k-mesh): from 12 s (1 step) to 21 s (4 steps) on 16 vCPUs (AMD EPYC), summing to 81 s.", "Our DFT code, r²SCAN single point with band energies, 3 runs (18 atoms, 3×3×3 k-mesh, bands at 32 k-points): 11 to 12 s each on 16 vCPUs (AMD EPYC), summing to 35 s.", "Together these used 31 vCPU-minutes."]}}